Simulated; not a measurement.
{"material": "amorphous Al₀.₅Ca₀.₅O₀.₉₁N₀.₂₃ on Si₃Ge", "family": "amorphous insulators on silicon, germanium and other cubic channels", "design": {"channel": "Si3Ge", "host": "Ca", "guest": "Al", "share": 0.5, "nitrogen": 0.2}, "what": "one cell of amorphous Al₀.₅Ca₀.₅O₀.₉₁N₀.₂₃", "formula": "Al29Ca29N13O53", "method": "Quenched from the melt with the learned potential PET-MAD, which also gave the vibrations, and relaxed with its cell in r²SCAN (our DFT code). The gap with vibrations is from one snapshot, so its difference from the gap at rest is noisy. A gap is at Γ. It passes over one filled level for every 20 anions, and up to as many empty ones that are spread over fewer than ten atoms. Our DFT code is version 0.2.0, and VASP is version 6.6.1, in our patched build r10. PET-MAD gives forces in two ways, as the gradient of its energy and by a quicker direct prediction, which needn't agree with it. This cell was quenched with the gradient, and the glasses in the method's own check against measurements with the direct forces. The optical permittivity is from r²SCAN in VASP.", "check_against_measurements": {"summary": "This method failed its check, against internal photoemission from one group on 12 channels and photoemission from seven groups on silicon. Between channels, a change in the insulator's conduction edge over the channel's valence edge was 0.68 eV off (root mean square), where 0.5 was allowed and predicting no change gives 0.70. A change of insulator was 0.69 eV off for electrons, against 0.64, and 0.87 for holes, against 0.92. Without silica, both were about twice as far off as predicting no change. Against internal photoemission, the conduction edges of insulators other than silica lay 0.5 eV too low on silicon, on average, and 0.5 eV too high on germanium. Barriers for holes were 0.7 eV too high on average, and Al₂O₃'s and HfO₂'s on silicon 0.9 to 2.3 eV too high. Nine of the alloy channels weren't compared, SiGe among them. The channel's gap, which the barrier for electrons subtracts, is unchecked, as are the density, the permittivity and the bonds.", "properties": {}}, "caveats": ["By our own rule, a cell is partly crystallised if its cations' strongest Bragg peak is over half a perfect crystal's. Glassy ones have 0.15 to 0.4 of it, and some lie between.", "The hybrid's gaps of these glasses can miss those of real films by about 2 eV either way. Silica's is 9.9 eV against a measured 8.9 (Afanas'ev and Stesmans, 2000)."], "quench_ps": 14.1, "partly_crystallised": false, "density_g_cm3": 2.926, "optical_permittivity_zz": 3.247, "gap_ev": {"r2scan": 2.989, "hse06": 3.814, "dielectric_dependent_pbe0": 5.011, "dielectric_dependent_pbe0_with_vibrations": 4.913}, "cations": {"Al": {"anions_around": 3.966, "median_bond_angstrom": 1.799}, "Ca": {"anions_around": 5.69, "median_bond_angstrom": 2.385}}, "largest_force_left_ev_angstrom": 0.02, "structure_from_learned_potential": {"lattice_angstrom": [[11.922, 0.0, 0.0], [0.0, 11.922, 0.0], [0.0, 0.0, 11.922]], "sites_fractional": [["Al", 0.8972, 0.0982, 0.4932], ["Al", 0.7832, 0.255, 0.3407], ["O", 0.3894, 0.5746, 0.7256], ["Al", 0.704, 0.4927, 0.3505], ["N", 0.925, 0.2662, 0.3003], ["O", 0.9303, 0.9986, 0.3914], ["O", 0.82, 0.3156, 0.8794], ["Ca", 0.5534, 0.4481, 0.8929], ["Ca", 0.9232, 0.39, 0.5166], ["O", 0.3817, 0.362, 0.8953], ["Al", 0.1745, 0.4022, 0.2253], ["O", 0.7418, 0.9359, 0.5085], ["Al", 0.5171, 0.06, 0.7537], ["N", 0.1398, 0.1365, 0.2639], ["N", 0.9962, 0.3417, 0.7351], ["N", 0.0847, 0.3478, 0.1101], ["Al", 0.633, 0.2841, 0.6525], ["Ca", 0.2424, 0.9814, 0.1543], ["N", 0.5039, 0.0089, 0.9006], ["Ca", 0.5337, 0.5627, 0.6017], ["O", 0.5072, 0.6328, 0.9363], ["O", 0.1391, 0.9484, 0.5855], ["Ca", 0.0262, 0.261, 0.9276], ["O", 0.2061, 0.2966, 0.6112], ["Ca", 0.1167, 0.9602, 0.3841], ["Ca", 0.9372, 0.0636, 0.2039], ["O", 0.8209, 0.525, 0.4367], ["O", 0.2915, 0.3111, 0.1621], ["Al", 0.5586, 0.3508, 0.4131], ["O", 0.6397, 0.1412, 0.7088], ["O", 0.9781, 0.8763, 0.7705], ["Al", 0.0355, 0.9866, 0.6854], ["Al", 0.5029, 0.8324, 0.5499], ["Ca", 0.2777, 0.1076, 0.6157], ["O", 0.9083, 0.0414, 0.6277], ["Al", 0.406, 0.9919, 0.3602], ["O", 0.7736, 0.1677, 0.4557], ["O", 0.182, 0.7112, 0.3562], ["Al", 0.1869, 0.4153, 0.5098], ["Ca", 0.7807, 0.6591, 0.5848], ["O", 0.7779, 0.8445, 0.2784], ["O", 0.6268, 0.7985, 0.0981], ["Ca", 0.9208, 0.6001, 0.0674], ["Al", 0.148, 0.0378, 0.8948], ["O", 0.5089, 0.9483, 0.6481], ["Al", 0.8527, 0.3889, 0.7534], ["O", 0.0598, 0.9293, 0.9664], ["Ca", 0.5295, 0.9708, 0.102], ["O", 0.4209, 0.7075, 0.291], ["Ca", 0.6051, 0.0678, 0.5065], ["N", 0.8961, 0.7465, 0.4585], ["O", 0.0721, 0.5025, 0.5493], ["Ca", 0.2762, 0.8518, 0.6766], ["Al", 0.7666, 0.4018, 0.9924], ["O", 0.3083, 0.501, 0.5307], ["Al", 0.8647, 0.6454, 0.3452], ["O", 0.4383, 0.3463, 0.3377], ["O", 0.852, 0.5324, 0.7153], ["O", 0.4215, 0.0615, 0.231], ["Al", 0.1724, 0.2158, 0.1275], ["Al", 0.7565, 0.8703, 0.1326], ["Al", 0.0662, 0.2361, 0.3584], ["O", 0.9795, 0.6169, 0.2587], ["Al", 0.3888, 0.6523, 0.8519], ["O", 0.5642, 0.2626, 0.5261], ["Ca", 0.5144, 0.3345, 0.1638], ["Al", 0.3833, 0.9107, 0.9052], ["O", 0.3636, 0.8739, 0.0472], ["O", 0.5146, 0.9081, 0.4171], ["Ca", 0.3756, 0.3563, 0.7077], ["O", 0.7774, 0.3188, 0.6467], ["N", 0.673, 0.3476, 0.308], ["O", 0.7199, 0.0151, 0.1274], ["O", 0.5775, 0.5016, 0.4329], ["N", 0.3664, 0.7467, 0.5349], ["O", 0.9074, 0.194, 0.0668], ["N", 0.8759, 0.83, 0.0403], ["O", 0.0623, 0.9193, 0.2072], ["O", 0.6408, 0.3254, 0.0192], ["O", 0.2919, 0.903, 0.3368], ["Ca", 0.7855, 0.905, 0.6872], ["Al", 0.8272, 0.6213, 0.8381], ["O", 0.2172, 0.5431, 0.2029], ["Ca", 0.1259, 0.7427, 0.8912], ["Ca", 0.3733, 0.693, 0.1024], ["Ca", 0.2929, 0.4563, 0.026], ["O", 0.564, 0.4008, 0.7099], ["O", 0.1808, 0.6804, 0.6809], ["O", 0.3749, 0.0895, 0.4635], ["Ca", 0.6071, 0.761, 0.3326], ["Ca", 0.8325, 0.1577, 0.7525], ["O", 0.4611, 0.5113, 0.1362], ["O", 0.7299, 0.6135, 0.2675], ["O", 0.9729, 0.6306, 0.8805], ["O", 0.8539, 0.423, 0.1074], ["O", 0.1015, 0.7207, 0.097], ["Ca", 0.0566, 0.5292, 0.7373], ["O", 0.6078, 0.728, 0.5486], ["Ca", 0.0729, 0.6903, 0.509], ["Ca", 0.7386, 0.142, 0.9971], ["Al", 0.0767, 0.2367, 0.6658], ["Al", 0.1198, 0.6546, 0.2324], ["O", 0.2719, 0.6277, 0.9364], ["N", 0.1618, 0.358, 0.3718], ["Ca", 0.3171, 0.2136, 0.3318], ["N", 0.1955, 0.1329, 0.0025], ["Al", 0.3029, 0.6254, 0.6136], ["O", 0.4067, 0.1612, 0.7352], ["Al", 0.3209, 0.7656, 0.3835], ["Al", 0.9401, 0.3143, 0.1526], ["Ca", 0.6272, 0.6045, 0.0941], ["Al", 0.8363, 0.8803, 0.4105], ["N", 0.7457, 0.5471, 0.9449], ["O", 0.2536, 0.9484, 0.8404], ["O", 0.409, 0.7936, 0.8155], ["O", 0.0178, 0.1996, 0.5106], ["O", 0.8153, 0.0098, 0.866], ["Al", 0.0197, 0.8454, 0.0934], ["N", 0.09, 0.1114, 0.7639], ["Ca", 0.3858, 0.5227, 0.3226], ["O", 0.7569, 0.737, 0.7734], ["Ca", 0.6105, 0.7867, 0.892], ["Al", 0.9154, 0.9093, 0.9078], ["Ca", 0.3712, 0.179, 0.9223]]}, "structure_after_r2scan": {"lattice_angstrom": [[12.013, -0.01, -0.022], [-0.01, 11.982, 0.168], [-0.022, 0.168, 11.731]], "sites_fractional": [["Al", 0.9049, 0.0985, 0.4909], ["Al", 0.7853, 0.2553, 0.3382], ["O", 0.3974, 0.5759, 0.7274], ["Al", 0.7046, 0.4913, 0.3494], ["N", 0.9275, 0.2721, 0.3036], ["O", 0.9384, 0.9955, 0.3957], ["O", 0.816, 0.3241, 0.8779], ["Ca", 0.5492, 0.4534, 0.8892], ["Ca", 0.9287, 0.3926, 0.5102], ["O", 0.384, 0.3583, 0.8939], ["Al", 0.1755, 0.4029, 0.2221], ["O", 0.7486, 0.9119, 0.5165], ["Al", 0.5237, 0.0578, 0.7528], ["N", 0.138, 0.1399, 0.2646], ["N", 0.9893, 0.3434, 0.7279], ["N", 0.0855, 0.3498, 0.1063], ["Al", 0.6344, 0.2767, 0.6503], ["Ca", 0.2412, 0.9829, 0.1514], ["N", 0.5064, 0.004, 0.9013], ["Ca", 0.5387, 0.5554, 0.5982], ["O", 0.4993, 0.6387, 0.9405], ["O", 0.1298, 0.9473, 0.5903], ["Ca", 0.024, 0.2631, 0.9275], ["O", 0.2058, 0.2979, 0.6155], ["Ca", 0.1308, 0.9719, 0.3908], ["Ca", 0.9448, 0.0625, 0.2061], ["O", 0.8183, 0.5223, 0.4393], ["O", 0.2905, 0.3113, 0.1628], ["Al", 0.5618, 0.3443, 0.4109], ["O", 0.6494, 0.1352, 0.7117], ["O", 0.9748, 0.8773, 0.7773], ["Al", 0.0279, 0.9873, 0.688], ["Al", 0.5023, 0.8304, 0.5522], ["Ca", 0.2701, 0.103, 0.6343], ["O", 0.9025, 0.0432, 0.6289], ["Al", 0.3982, 0.9889, 0.3628], ["O", 0.7776, 0.1558, 0.4468], ["O", 0.1906, 0.6979, 0.3537], ["Al", 0.1891, 0.4177, 0.5111], ["Ca", 0.7803, 0.6829, 0.5862], ["O", 0.7748, 0.8552, 0.2806], ["O", 0.6296, 0.8008, 0.0971], ["Ca", 0.9097, 0.6038, 0.0722], ["Al", 0.1495, 0.0436, 0.8934], ["O", 0.5278, 0.9434, 0.6509], ["Al", 0.8466, 0.3938, 0.7465], ["O", 0.0679, 0.9317, 0.9684], ["Ca", 0.5269, 0.9687, 0.1058], ["O", 0.4272, 0.7023, 0.2906], ["Ca", 0.6229, 0.055, 0.5022], ["N", 0.9048, 0.741, 0.45], ["O", 0.0759, 0.5041, 0.5475], ["Ca", 0.2657, 0.8489, 0.6743], ["Al", 0.762, 0.4068, 0.9919], ["O", 0.3115, 0.5004, 0.534], ["Al", 0.8697, 0.6366, 0.3467], ["O", 0.4393, 0.3398, 0.3395], ["O", 0.8445, 0.5386, 0.7144], ["O", 0.4201, 0.0674, 0.2353], ["Al", 0.1733, 0.2188, 0.1264], ["Al", 0.756, 0.8764, 0.1322], ["Al", 0.0683, 0.2397, 0.3586], ["O", 0.9834, 0.6053, 0.259], ["Al", 0.3838, 0.6554, 0.8512], ["O", 0.5689, 0.2479, 0.5217], ["Ca", 0.5099, 0.33, 0.1615], ["Al", 0.3808, 0.9142, 0.9014], ["O", 0.3566, 0.8742, 0.0446], ["O", 0.5133, 0.9128, 0.4186], ["Ca", 0.3782, 0.3533, 0.704], ["O", 0.7755, 0.3203, 0.6396], ["N", 0.6754, 0.3474, 0.3048], ["O", 0.7117, 0.0177, 0.1236], ["O", 0.5768, 0.4947, 0.4286], ["N", 0.3639, 0.7507, 0.5358], ["O", 0.908, 0.1967, 0.0696], ["N", 0.8809, 0.8382, 0.0477], ["O", 0.0687, 0.9198, 0.2129], ["O", 0.6378, 0.3287, 0.0185], ["O", 0.2942, 0.8941, 0.3252], ["Ca", 0.772, 0.9209, 0.703], ["Al", 0.8207, 0.6241, 0.8384], ["O", 0.2202, 0.5418, 0.1961], ["Ca", 0.1173, 0.7357, 0.8956], ["Ca", 0.3625, 0.6901, 0.1023], ["Ca", 0.2938, 0.453, 0.0212], ["O", 0.5644, 0.3916, 0.7066], ["O", 0.1831, 0.6743, 0.6824], ["O", 0.3336, 0.0684, 0.4658], ["Ca", 0.6113, 0.7638, 0.3358], ["Ca", 0.8425, 0.1658, 0.7519], ["O", 0.4574, 0.5063, 0.1346], ["O", 0.7346, 0.6142, 0.2645], ["O", 0.9658, 0.6281, 0.8828], ["O", 0.8537, 0.4236, 0.1052], ["O", 0.1021, 0.7219, 0.0984], ["Ca", 0.051, 0.5299, 0.7361], ["O", 0.6016, 0.7223, 0.5417], ["Ca", 0.0781, 0.691, 0.5056], ["Ca", 0.7385, 0.148, 0.9965], ["Al", 0.0748, 0.2401, 0.6642], ["Al", 0.1215, 0.6469, 0.2317], ["O", 0.2667, 0.6246, 0.934], ["N", 0.1639, 0.3598, 0.3725], ["Ca", 0.3147, 0.2119, 0.3375], ["N", 0.1965, 0.1382, 0.0007], ["Al", 0.3069, 0.6246, 0.6152], ["O", 0.4164, 0.1609, 0.7309], ["Al", 0.3246, 0.7595, 0.3794], ["Al", 0.9418, 0.3173, 0.1515], ["Ca", 0.6184, 0.6063, 0.0978], ["Al", 0.845, 0.8764, 0.4106], ["N", 0.7358, 0.5529, 0.9469], ["O", 0.2621, 0.9726, 0.8282], ["O", 0.3957, 0.7971, 0.8132], ["O", 0.0209, 0.1992, 0.5117], ["O", 0.8247, 0.0213, 0.8732], ["Al", 0.0246, 0.8474, 0.0997], ["N", 0.082, 0.1139, 0.7639], ["Ca", 0.3886, 0.5169, 0.3213], ["O", 0.7535, 0.745, 0.7771], ["Ca", 0.6049, 0.7889, 0.8952], ["Al", 0.9202, 0.917, 0.9139], ["Ca", 0.3755, 0.1756, 0.9208]]}, "run_times": ["r²SCAN and HSE06 on the channel's crystal in our DFT code (8 atoms): 120 s on 16 vCPUs (Intel Xeon).", "melt and quench of the insulator on the channel with PET-MAD, 10 runs (239 atoms): 692 to 1,251 s each on 16 vCPUs (AMD EPYC, Intel Xeon).", "r²SCAN relaxation of the stack in our DFT code, 10 runs (239 atoms): 143 to 732 s each on 16 vCPUs (AMD EPYC, Intel Xeon).", "melt, quench and vibrations of the glass with PET-MAD, on its energy's gradient, 6 runs (124 atoms): 4,008 to 4,575 s each on 4 vCPUs (AMD EPYC).", "r²SCAN relaxation of the glass in our DFT code, 6 runs (124 atoms): 148 to 582 s each on 16 vCPUs (AMD EPYC, Intel Xeon).", "levels of the glass in our DFT code, once with HSE06 and twice with dielectric-dependent PBE0, 6 runs (124 atoms): 272 to 1,134 s each on 16 vCPUs (AMD EPYC, Intel Xeon)."]}